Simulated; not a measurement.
{"material": "amorphous SiO₂/largely crystalline HfO₂ with an oxide layer of 75% Dy and 25% Tl", "family": "dipole layers between amorphous silica and largely crystalline hafnia", "design": {"dopant": "Tl", "codopant": "Dy", "share": 75}, "added_cations_1e14_per_cm2": {"Dy": 5.44, "Tl": 1.81}, "method": "Learned potentials made this structure. NEP89 quenched the two films, and PET-MAD relaxed them, and then, with every mass set to 25 u, melted the middle of the stack at 5000 K, held it at 3200 K for 4.5 ps, cooled it to 1400 K in 9 ps and then to 100 K, and relaxed it. r²SCAN in our DFT code at 500 eV (PAW, Γ point, dipole correction) then relaxed it for up to 12 steps, towards 0.12 eV/Å. Atoms tagged 0 stayed where the potentials put them, and those tagged 2 moved as one body. The undoped stacks' and crystalline oxides' values were calculated beforehand in our DFT code, with the same PAW files. A threshold shift is the vacuum step of a blank, which is the same stack with a layer of HfO₂, less this stack's. The learned potential is poor for open 4f shells, so it melted Y in place of Dy, and only the DFT relaxation tells the two apart. There Dy is trivalent, with its 4f electrons held in the core, so their levels are left out of the gap.", "check_against_measurements": "This method missed its check: for six elements, differences between mean shifts were 0.32 V off, where 0.25 was allowed and predicting no change gives 0.44. That supports a large change's direction, and not its size. The other quantities are unchecked. Measured with Dy alone, in other stacks: about −0.25 V from a 1 nm cap, of which an unknown share reached the interface (Van Elshocht et al., Journal of Vacuum Science and Technology B 27, 209, 2009). No measured shift was compared for Tl.", "limits": "There is no silicon channel, gate metal or fixed charge, and the layer was put at the interface by hand. The potentials have no explicit long-range electrostatics. PET-MAD's energies favour large dipoles more than r²SCAN's do, so it probably exaggerates differences between layers. The slab's free faces can set its gap. The melt's height is fixed by an assumed volume for each oxide, which the added thickness mostly repeats.", "note": "This is one small glass. Its step scatters from glass to glass by 0.6 to 1.2 V, depending on the layer, so only the mean of many is a prediction. A state's shares are as our DFT code divides it among the atoms, and another division would give other shares.", "caution": "Some of these results are doubtful; see the notes after them.", "zero_of_the_shifts": "The blank only adds HfO₂ to HfO₂, which should shift nothing, yet its vacuum step lies 0.26 ± 0.05 V from that of the stack with no layer, for an unknown cause. So the zero of these shifts is unsure by about that much, and those from the blank were mostly more negative than the measured ones.", "threshold_shift_of_all_cells_V": {"mean": -0.504, "standard_error": 0.078, "cells": 124, "mean_from_the_stack_with_no_layer": -0.222}, "r2SCAN": {"vacuum_step_hafnia_less_silica_eV": -1.543, "slab_gap_eV": 3.756, "highest_filled_state_shares": {"Si": 0.02, "O": 0.79, "Hf": 0.0, "Dy": 0.03, "Tl": 0.15}, "lowest_empty_state_shares": {"Si": 0.02, "O": 0.38, "Hf": 0.13, "Dy": 0.05, "Tl": 0.42}, "threshold_shift_V": 0.17, "largest_force_left_eV_per_angstrom": 0.118, "dopants": {"Dy": {"effective_coordination_number": 5.26, "oxygen_bond_angstrom": 2.276, "share_of_its_oxygens_on_Si": 0.62, "share_of_its_oxygens_on_Hf": 0.46}, "Tl": {"effective_coordination_number": 3.38, "oxygen_bond_angstrom": 2.632, "share_of_its_oxygens_on_Si": 0.62, "share_of_its_oxygens_on_Hf": 0.38}}, "Si_O_Si_bridges": 41, "oxygens_on_one_Si": 15, "O_O_bonds": 0}, "structure_from_the_learned_potentials": {"cell_angstrom": [10.5, 10.5, 29.0], "elements": "Si Si Si O Si O Si O O O O Si Si Si Si O O Si O Si Si O O Si O Si O O Si O O Si O Si O Si Si O Si Si Si O O O O O O O O Si O O O O Si O O O O O O O O O O O O O O O O O O Hf Hf O O O O O O O O O Hf O O O O O O O O Hf O O O Hf O Hf O O Hf O Hf Hf Hf O O O Hf O O Hf Hf O O Hf O O Hf Hf O O O Hf Hf O O Hf Hf O Hf O O O O Hf Hf O O Hf O O Dy O O Tl O O O Dy Dy Dy O Tl O O O O Dy Dy", "tags": "101111000111011101011101101001101000010001110000010101001001000001010111211112112111222122212111221211221122222222112222112121111211212112121221111111111111111111", "positions_angstrom": [[4.432, 7.047, 10.474], [4.583, 10.281, 6.09], [3.81, 4.772, 12.272], [10.37, 1.537, 11.128], [9.791, 0.05, 10.634], [0.631, 5.202, 14.448], [7.96, 3.932, 8.476], [3.571, 0.845, 5.333], [2.392, 4.998, 7.595], [1.987, 1.234, 17.016], [5.788, 6.963, 9.581], [5.358, 5.876, 14.749], [2.43, 1.911, 5.849], [2.964, 2.628, 16.961], [4.565, 2.134, 10.523], [3.34, 1.074, 10.091], [4.439, 0.126, 7.693], [0.995, 4.184, 13.178], [9.932, 1.533, 7.349], [9.288, 2.848, 11.339], [6.693, 1.52, 12.745], [4.697, 5.877, 11.588], [4.771, 2.489, 8.871], [8.546, 8.19, 11.956], [4.025, 3.286, 11.572], [3.667, 1.329, 8.495], [3.217, 6.428, 9.606], [2.744, 3.464, 5.421], [8.448, 7.494, 6.647], [6.923, 6.1, 14.564], [9.367, 7.473, 13.133], [3.612, 7.319, 6.378], [1.664, 2.746, 13.522], [7.721, 10.218, 5.909], [0.664, 5.128, 5.729], [2.115, 6.365, 8.426], [6.062, 6.389, 8.116], [8.575, 3.625, 10.053], [2.249, 4.91, 5.97], [8.604, 1.15, 8.202], [9.87, 1.815, 5.745], [2.213, 5.021, 12.391], [0.115, 9.426, 9.745], [9.015, 7.523, 10.52], [9.361, 3.34, 5.408], [0.924, 1.578, 5.28], [7.606, 2.42, 8.018], [9.434, 7.773, 7.925], [8.337, 8.736, 5.607], [10.106, 7.862, 9.377], [4.711, 6.505, 7.256], [5.756, 1.396, 11.348], [7.852, 10.403, 7.522], [6.984, 8.186, 12.24], [9.651, 4.77, 6.151], [9.295, 4.494, 7.724], [0.75, 6.709, 9.247], [6.132, 10.405, 5.564], [3.072, 6.178, 5.321], [10.16, 3.923, 12.225], [4.128, 8.732, 5.791], [7.008, 7.414, 7.341], [8.808, 6.131, 5.817], [6.715, 4.896, 8.106], [2.352, 7.602, 7.387], [2.772, 3.679, 15.757], [8.712, 0.802, 5.166], [4.183, 8.414, 11.236], [2.51, 1.845, 7.477], [8.622, 0.676, 9.716], [4.419, 4.696, 13.816], [8.136, 2.18, 12.294], [8.571, 1.61, 23.761], [2.956, 7.008, 19.659], [8.428, 10.251, 19.642], [4.282, 6.972, 18.216], [9.437, 8.367, 16.028], [8.54, 3.36, 21.807], [1.554, 6.417, 17.46], [6.857, 3.615, 17.977], [0.886, 8.596, 23.834], [4.367, 8.618, 20.183], [7.146, 5.174, 19.885], [1.863, 1.492, 19.782], [4.695, 5.098, 22.291], [8.574, 8.602, 23.77], [8.538, 10.349, 21.815], [1.9, 8.698, 19.238], [5.815, 3.351, 21.994], [3.325, 1.602, 23.773], [8.544, 6.86, 21.805], [4.351, 1.619, 20.187], [0.57, 6.854, 22.005], [3.093, 3.357, 19.78], [4.145, 3.212, 18.05], [9.671, 5.092, 20.182], [3.326, 8.593, 23.761], [7.284, 6.851, 23.387], [10.056, 10.336, 18.083], [9.951, 5.106, 22.292], [6.854, 6.902, 18.042], [7.07, 8.6, 19.978], [7.279, 3.356, 23.387], [3.292, 6.831, 21.813], [8.281, 6.915, 19.689], [3.135, 10.389, 19.777], [9.951, 8.601, 22.304], [3.285, 10.355, 21.816], [3.286, 3.342, 21.807], [3.324, 5.089, 23.767], [9.951, 1.603, 22.299], [0.884, 1.604, 23.829], [0.881, 5.104, 23.825], [7.282, 10.353, 23.395], [5.704, 8.585, 18.425], [9.686, 6.715, 18.164], [0.563, 3.353, 22.008], [2.035, 10.349, 23.404], [6.135, 8.599, 23.819], [0.564, 10.351, 22.021], [8.171, 3.382, 19.647], [5.676, 5.233, 18.311], [6.13, 5.102, 23.816], [6.759, 0.088, 13.519], [8.571, 5.11, 23.758], [0.396, 5.074, 18.569], [3.562, 10.088, 16.101], [4.21, 1.632, 16.206], [7.278, 1.557, 19.639], [2.034, 6.845, 23.398], [0.356, 8.438, 17.505], [5.415, 9.189, 16.122], [4.694, 1.603, 22.297], [9.617, 8.585, 20.129], [6.132, 1.608, 23.82], [9.726, 1.552, 20.134], [3.613, 0.022, 14.149], [4.702, 8.597, 22.294], [0.39, 1.673, 18.443], [5.81, 10.352, 22.01], [1.935, 8.898, 16.336], [2.035, 3.349, 23.396], [5.816, 6.848, 21.996], [4.452, 4.987, 20.032], [2.662, 5.87, 15.658], [7.19, 9.97, 17.951], [9.182, 9.759, 11.9], [0.549, 0.55, 13.877], [1.719, 3.412, 18.094], [4.312, 10.249, 18.159], [1.895, 5.224, 19.905], [5.972, 1.582, 17.84], [7.524, 9.879, 15.69], [9.103, 6.46, 14.849], [4.975, 5.336, 16.247], [8.007, 3.346, 15.272], [4.344, 7.132, 14.436], [5.979, 2.565, 13.724], [7.416, 1.379, 16.183], [9.682, 3.364, 18.187], [5.146, 8.892, 13.065], [3.852, 2.335, 14.143]]}, "structure_after_r2SCAN": {"cell_angstrom": [10.5, 10.5, 29.0], "elements": "Si Si Si O Si O Si O O O O Si Si Si Si O O Si O Si Si O O Si O Si O O Si O O Si O Si O Si Si O Si Si Si O O O O O O O O Si O O O O Si O O O O O O O O O O O O O O O O O O Hf Hf O O O O O O O O O Hf O O O O O O O O Hf O O O Hf O Hf O O Hf O Hf Hf Hf O O O Hf O O Hf Hf O O Hf O O Hf Hf O O O Hf Hf O O Hf Hf O Hf O O O O Hf Hf O O Hf O O Dy O O Tl O O O Dy Dy Dy O Tl O O O O Dy Dy", "tags": "101111000111011101011101101001101000010001110000010101001001000001010111211112112111222122212111221211221122222222112222112121111211212112121221111111111111111111", "positions_angstrom": [[4.441, 7.005, 10.466], [4.583, 10.281, 6.09], [3.786, 4.69, 12.165], [10.382, 1.508, 11.068], [9.79, 0.02, 10.61], [0.689, 5.048, 14.395], [7.96, 3.932, 8.476], [3.571, 0.845, 5.333], [2.392, 4.998, 7.595], [1.938, 0.906, 16.698], [5.799, 6.958, 9.58], [5.411, 5.591, 14.58], [2.43, 1.911, 5.849], [2.908, 2.33, 16.687], [4.586, 2.08, 10.484], [3.364, 1.017, 10.074], [4.439, 0.126, 7.693], [1.021, 4.082, 13.082], [9.932, 1.533, 7.349], [9.297, 2.805, 11.3], [6.718, 1.456, 12.671], [4.716, 5.785, 11.524], [4.771, 2.489, 8.871], [8.656, 8.107, 11.965], [3.994, 3.2, 11.505], [3.667, 1.329, 8.495], [3.217, 6.414, 9.599], [2.744, 3.464, 5.421], [8.448, 7.494, 6.647], [6.974, 5.789, 14.366], [9.613, 7.343, 13.001], [3.612, 7.319, 6.378], [1.683, 2.63, 13.322], [7.721, 10.218, 5.909], [0.664, 5.128, 5.729], [2.115, 6.365, 8.426], [6.062, 6.389, 8.116], [8.569, 3.607, 10.042], [2.249, 4.91, 5.97], [8.604, 1.15, 8.202], [9.87, 1.815, 5.745], [2.2, 4.965, 12.286], [0.124, 9.404, 9.727], [8.981, 7.508, 10.469], [9.361, 3.34, 5.408], [0.924, 1.578, 5.28], [7.606, 2.42, 8.018], [9.434, 7.773, 7.925], [8.337, 8.736, 5.607], [10.109, 7.849, 9.365], [4.711, 6.505, 7.256], [5.791, 1.367, 11.277], [7.852, 10.403, 7.522], [7.138, 8.053, 12.452], [9.651, 4.77, 6.151], [9.295, 4.494, 7.724], [0.75, 6.695, 9.243], [6.132, 10.405, 5.564], [3.072, 6.178, 5.321], [10.15, 3.898, 12.176], [4.128, 8.732, 5.791], [7.008, 7.414, 7.341], [8.808, 6.131, 5.817], [6.715, 4.896, 8.106], [2.352, 7.602, 7.387], [2.788, 3.454, 15.545], [8.712, 0.802, 5.166], [4.223, 8.352, 11.254], [2.51, 1.845, 7.477], [8.606, 0.64, 9.708], [4.412, 4.509, 13.673], [8.163, 2.116, 12.254], [8.442, 1.217, 23.445], [2.832, 6.594, 19.297], [8.337, 9.878, 19.322], [4.194, 6.599, 17.86], [9.391, 8.09, 15.825], [8.412, 2.968, 21.491], [1.582, 6.123, 17.421], [6.782, 3.216, 17.706], [0.758, 8.203, 23.518], [4.271, 8.22, 19.864], [7.047, 4.778, 19.611], [1.765, 1.102, 19.462], [4.567, 4.705, 21.975], [8.446, 8.21, 23.454], [8.409, 9.956, 21.499], [1.81, 8.366, 18.974], [5.686, 2.959, 21.678], [3.196, 1.21, 23.457], [8.415, 6.467, 21.489], [4.25, 1.225, 19.879], [0.442, 6.462, 21.689], [2.977, 2.973, 19.488], [4.082, 2.861, 17.805], [9.558, 4.717, 19.861], [3.198, 8.2, 23.445], [7.156, 6.458, 23.071], [9.989, 9.974, 17.802], [9.822, 4.714, 21.976], [6.774, 6.526, 17.792], [6.984, 8.222, 19.71], [7.151, 2.963, 23.071], [3.163, 6.439, 21.497], [8.205, 6.512, 19.362], [3.056, 10.007, 19.463], [9.822, 8.208, 21.988], [3.157, 9.962, 21.5], [3.158, 2.95, 21.491], [3.196, 4.696, 23.451], [9.823, 1.211, 21.983], [0.756, 1.211, 23.513], [0.753, 4.711, 23.509], [7.154, 9.96, 23.079], [5.637, 8.194, 18.197], [9.608, 6.297, 17.803], [0.434, 2.961, 21.692], [1.907, 9.957, 23.088], [6.007, 8.206, 23.503], [0.436, 9.958, 21.705], [8.082, 2.975, 19.341], [5.602, 4.83, 18.065], [6.001, 4.71, 23.5], [6.749, -0.004, 13.367], [8.443, 4.718, 23.442], [0.31, 4.689, 18.282], [3.464, 9.823, 15.806], [4.156, 1.344, 15.946], [7.179, 1.149, 19.344], [1.906, 6.453, 23.082], [0.306, 8.085, 17.296], [5.367, 9.092, 15.587], [4.566, 1.21, 21.981], [9.53, 8.179, 19.768], [6.004, 1.216, 23.504], [9.623, 1.179, 19.818], [3.46, -0.159, 13.88], [4.574, 8.204, 21.978], [0.302, 1.299, 18.129], [5.682, 9.96, 21.694], [1.905, 8.512, 16.099], [1.906, 2.957, 23.08], [5.688, 6.455, 21.68], [4.318, 4.651, 19.734], [2.752, 5.693, 15.567], [7.082, 9.572, 17.643], [9.212, 9.706, 11.883], [0.708, 0.312, 13.717], [1.639, 3.046, 17.789], [4.254, 9.844, 17.837], [1.769, 4.796, 19.666], [5.909, 1.176, 17.518], [7.558, 9.609, 15.39], [9.146, 6.221, 14.634], [5.048, 4.962, 16.042], [8.038, 3.129, 15.256], [4.402, 6.876, 14.382], [5.995, 2.456, 13.687], [7.53, 1.075, 16.024], [9.601, 2.978, 17.894], [5.192, 8.752, 13.099], [3.833, 2.157, 13.915]]}, "notes_on_the_results": {"known_limit": "Where our DFT code holds a lanthanide's 4f shell in the core, it uses pslibrary's PAW files with an added f projector. That projector was set by agreement with VASP, so a repeat in VASP isn't wholly independent. "}, "run_times": ["melt and quench of 2 cells with the learned potential PET-MAD, 64 runs (162 atoms): 2,609 to 7,715 s each on 4 vCPUs (AMD EPYC, Intel Xeon).", "r²SCAN relaxation in our DFT code, 124 runs (162 atoms): 99 to 851 s each on 16 vCPUs (AMD EPYC, Intel Xeon).", "HSE06 single point in our DFT code, 4 runs (162 atoms): 441 to 795 s each on 16 vCPUs (AMD EPYC, Intel Xeon)."]}